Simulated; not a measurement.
{"material": "amorphous Er₀.₈Ba₀.₂O₀.₈₅N₀.₃₇ on GaN", "family": "amorphous insulators on GaN and silicon carbide", "design": {"channel": "GaN", "host": "Er", "guest": "Ba", "share": 0.2, "nitrogen": 0.3}, "what": "one periodic stack of amorphous Er₀.₈Ba₀.₂O₀.₈₅N₀.₃₇ and GaN(0001), with two interfaces", "formula": "Ba9Er37Ga120H18N139O45", "method": "Quenched from the melt with the learned potential PET-MAD, and partly relaxed in r²SCAN (our DFT code) with the channel's inner planes held. The barriers use this stack's line-up, HSE06 edges for the channel, and dielectric-dependent PBE0 edges for the vibrating glass. The channel is two mirrored halves, whose backs are capped with hydrogen and face each other across a gap.", "check_against_measurements": {"summary": "Barriers for holes were compared with 18 photoemission values from three groups, mostly of simple oxides on GaN. A change of insulator within one group's values was 0.63 eV off, against 1.03 eV for predicting no change, but among the metal oxides alone it was hardly better than predicting no change. Barriers for electrons failed the same check (1.6 eV off, no better than no change), and oxynitrides, the interface's own dipole and the other properties are unchecked.", "properties": {"barrier for holes": {"bar": "missed, with an error in a change of 0.63 eV, where 0.5 was allowed and predicting no change gives 1.03", "least_change_taken_as_resolved": "0.65 eV"}}, "failed": {"barrier for electrons": "an error in a change of 1.63 eV, against a bar of 0.50 and 1.60 for predicting no change"}}, "known_limit": "Against 12 measured cases on GaN and SiC, ten of this method's conduction edges were within about 0.8 eV, as often high as low. MgO's was about 3 eV too low, and that of an oxide of Al and Ti 1.5 eV too high. So a change in the barrier for electrons between insulators was no better than predicting none. Where our DFT code holds a lanthanide's 4f shell in the core, it uses pslibrary's PAW files with an added f projector. That projector was set by agreement with VASP, so a repeat in VASP isn't wholly independent.", "caveats": ["The learned potential treated Er as Y. DFT has Er with its 4f shell in the core, so the edges leave out any 4f levels.", "By our own rule, a cell is partly crystallised if its cations' strongest Bragg peak is over half a perfect crystal's. Glassy ones have 0.15 to 0.4 of it, and some lie between.", "The hybrid's gaps of these glasses can miss those of real films by about 2 eV either way. Silica's is 9.9 eV against a measured 8.9 (Afanas'ev and Stesmans, 2000), and MgO's barriers on GaN are 2.3 eV for holes and 0.1 for electrons, against a measured 1.2 and 2.8 (Supardan and colleagues, 2019)."], "quench_ps": 13.8, "partly_crystallised": false, "strongest_bragg_peak_of_the_cations": 0.346, "barriers_ev": {"electrons": 0.628, "holes": -0.467}, "r2scan_gap_at_one_k_point_ev": 0.033, "largest_force_left_ev_angstrom": 0.646, "structure_from_learned_potential": {"lattice_angstrom": [[9.567, 5.524, 0.0], [-9.567, 5.524, 0.0], [0.0, 0.0, 49.125]], "sites_fractional": [["Ga", 0.0067, 0.5103, 0.5722], ["Ga", 0.1607, 0.8424, 0.5724], ["Ga", 0.9963, 0.9968, 0.5618], ["Ga", 0.154, 0.3297, 0.574], ["Ga", 0.3339, 0.6727, 0.5616], ["Ga", 0.3433, 0.1735, 0.5729], ["Ga", 0.4968, 0.5094, 0.5723], ["Ga", 0.6697, 0.8356, 0.5717], ["Ga", 0.495, 0.9985, 0.5714], ["Ga", 0.6815, 0.3336, 0.5715], ["Ga", 0.8196, 0.6569, 0.5744], ["Ga", 0.8284, 0.163, 0.57], ["N", 0.168, 0.6779, 0.5583], ["N", 0.3303, 0.0021, 0.5583], ["N", 0.1672, 0.1687, 0.5594], ["N", 0.3239, 0.4973, 0.5588], ["N", 0.5041, 0.837, 0.5574], ["N", 0.5094, 0.3437, 0.5604], ["N", 0.6627, 0.6685, 0.558], ["N", 0.8313, 0.9999, 0.5564], ["N", 0.6614, 0.1613, 0.5574], ["N", 0.8397, 0.504, 0.5582], ["N", 0.9894, 0.8254, 0.5579], ["N", 0.9959, 0.3366, 0.5587], ["Ga", 0.1636, 0.6675, 0.5172], ["Ga", 0.333, 0.0002, 0.5186], ["Ga", 0.1695, 0.1693, 0.5178], ["Ga", 0.3327, 0.4971, 0.5175], ["Ga", 0.5036, 0.8368, 0.517], ["Ga", 0.5024, 0.3352, 0.5193], ["Ga", 0.6669, 0.6668, 0.5186], ["Ga", 0.8309, 1.0, 0.5166], ["Ga", 0.6657, 0.1666, 0.5179], ["Ga", 0.8338, 0.5005, 0.5186], ["Ga", 0.9982, 0.8291, 0.5175], ["Ga", 0.9995, 0.3342, 0.5187], ["N", 0.0, 0.5, 0.5053], ["N", 0.1667, 0.8333, 0.5053], ["N", 0.0, 0.0, 0.5053], ["N", 0.1667, 0.3333, 0.5053], ["N", 0.3333, 0.6667, 0.5053], ["N", 0.3333, 0.1667, 0.5053], ["N", 0.5, 0.5, 0.5053], ["N", 0.6667, 0.8333, 0.5053], ["N", 0.5, 0.0, 0.5053], ["N", 0.6667, 0.3333, 0.5053], ["N", 0.8333, 0.6667, 0.5053], ["N", 0.8333, 0.1667, 0.5053], ["Ga", 0.0, 0.5, 0.4654], ["Ga", 0.1667, 0.8333, 0.4654], ["Ga", 0.0, 0.0, 0.4654], ["Ga", 0.1667, 0.3333, 0.4654], ["Ga", 0.3333, 0.6667, 0.4654], ["Ga", 0.3333, 0.1667, 0.4654], ["Ga", 0.5, 0.5, 0.4654], ["Ga", 0.6667, 0.8333, 0.4654], ["Ga", 0.5, 0.0, 0.4654], ["Ga", 0.6667, 0.3333, 0.4654], ["Ga", 0.8333, 0.6667, 0.4654], ["Ga", 0.8333, 0.1667, 0.4654], ["N", 0.1667, 0.6667, 0.4524], ["N", 0.3333, 1.0, 0.4524], ["N", 0.1667, 0.1667, 0.4524], ["N", 0.3333, 0.5, 0.4524], ["N", 0.5, 0.8333, 0.4524], ["N", 0.5, 0.3333, 0.4524], ["N", 0.6667, 0.6667, 0.4524], ["N", 0.8333, 1.0, 0.4524], ["N", 0.6667, 0.1667, 0.4524], ["N", 0.8333, 0.5, 0.4524], ["N", 0.0, 0.8333, 0.4524], ["N", 1.0, 0.3333, 0.4524], ["Ga", 0.1667, 0.6667, 0.4125], ["Ga", 0.3333, 1.0, 0.4125], ["Ga", 0.1667, 0.1667, 0.4125], ["Ga", 0.3333, 0.5, 0.4125], ["Ga", 0.5, 0.8333, 0.4125], ["Ga", 0.5, 0.3333, 0.4125], ["Ga", 0.6667, 0.6667, 0.4125], ["Ga", 0.8333, 1.0, 0.4125], ["Ga", 0.6667, 0.1667, 0.4125], ["Ga", 0.8333, 0.5, 0.4125], ["Ga", 0.0, 0.8333, 0.4125], ["Ga", 1.0, 0.3333, 0.4125], ["N", 0.0, 0.5, 0.3995], ["N", 0.1667, 0.8333, 0.3995], ["N", 0.0, 0.0, 0.3995], ["N", 0.1667, 0.3333, 0.3995], ["N", 0.3333, 0.6667, 0.3995], ["N", 0.3333, 0.1667, 0.3995], ["N", 0.5, 0.5, 0.3995], ["N", 0.6667, 0.8333, 0.3995], ["N", 0.5, 0.0, 0.3995], ["N", 0.6667, 0.3333, 0.3995], ["N", 0.8333, 0.6667, 0.3995], ["N", 0.8333, 0.1667, 0.3995], ["Ga", 0.0, 0.5, 0.3597], ["Ga", 0.1667, 0.8333, 0.3597], ["Ga", 0.0, 0.0, 0.3597], ["Ga", 0.1667, 0.3333, 0.3597], ["Ga", 0.3333, 0.6667, 0.3597], ["Ga", 0.3333, 0.1667, 0.3597], ["Ga", 0.5, 0.5, 0.3597], ["Ga", 0.6667, 0.8333, 0.3597], ["Ga", 0.5, 0.0, 0.3597], ["Ga", 0.6667, 0.3333, 0.3597], ["Ga", 0.8333, 0.6667, 0.3597], ["Ga", 0.8333, 0.1667, 0.3597], ["N", 0.1667, 0.6667, 0.3466], ["N", 0.3333, 1.0, 0.3466], ["N", 0.1667, 0.1667, 0.3466], ["N", 0.3333, 0.5, 0.3466], ["N", 0.5, 0.8333, 0.3466], ["N", 0.5, 0.3333, 0.3466], ["N", 0.6667, 0.6667, 0.3466], ["N", 0.8333, 1.0, 0.3466], ["N", 0.6667, 0.1667, 0.3466], ["N", 0.8333, 0.5, 0.3466], ["N", 0.0, 0.8333, 0.3466], ["N", 1.0, 0.3333, 0.3466], ["H", 0.3333, 1.0, 0.3259], ["H", 0.1667, 0.1667, 0.3259], ["H", 0.3333, 0.5, 0.3259], ["H", 0.5, 0.8333, 0.3259], ["H", 0.6667, 0.6667, 0.3259], ["H", 0.6667, 0.1667, 0.3259], ["H", 0.8333, 0.5, 0.3259], ["H", 0.0, 0.8333, 0.3259], ["H", 1.0, 0.3333, 0.3259], ["Ga", 0.9964, 0.4971, 0.0061], ["Ga", 0.1729, 0.841, 0.9983], ["Ga", 0.9993, 0.0028, 0.006], ["Ga", 0.1676, 0.3482, 0.9957], ["Ga", 0.3335, 0.6611, 0.0112], ["Ga", 0.3278, 0.1735, 0.0014], ["Ga", 0.5057, 0.5022, 0.9991], ["Ga", 0.6649, 0.83, 0.9996], ["Ga", 0.5083, 1.0, 0.0014], ["Ga", 0.656, 0.3197, 0.998], ["Ga", 0.8335, 0.6651, 0.9924], ["Ga", 0.841, 0.1702, 0.9976], ["N", 0.166, 0.669, 0.0123], ["N", 0.3376, 0.0049, 0.0121], ["N", 0.1614, 0.1754, 0.0131], ["N", 0.3381, 0.4968, 0.0146], ["N", 0.5004, 0.8309, 0.0147], ["N", 0.5, 0.3343, 0.0132], ["N", 0.6743, 0.6679, 0.0116], ["N", 0.8296, 0.9975, 0.0131], ["N", 0.6734, 0.1663, 0.0132], ["N", 0.8274, 0.4975, 0.01], ["N", 0.0012, 0.8323, 0.0105], ["N", 0.0031, 0.3358, 0.0139], ["Ga", 0.165, 0.6679, 0.0547], ["Ga", 0.3344, 0.0012, 0.0525], ["Ga", 0.1671, 0.1692, 0.0533], ["Ga", 0.334, 0.4951, 0.0542], ["Ga", 0.5035, 0.8363, 0.0546], ["Ga", 0.5007, 0.3339, 0.0528], ["Ga", 0.668, 0.6667, 0.0517], ["Ga", 0.8315, 0.0002, 0.0533], ["Ga", 0.6687, 0.1679, 0.0527], ["Ga", 0.8295, 0.4997, 0.0522], ["Ga", 0.9989, 0.831, 0.0523], ["Ga", 0.0005, 0.3312, 0.0534], ["N", 0.0, 0.5, 0.0659], ["N", 0.1667, 0.8333, 0.0659], ["N", 0.0, 0.0, 0.0659], ["N", 0.1667, 0.3333, 0.0659], ["N", 0.3333, 0.6667, 0.0659], ["N", 0.3333, 0.1667, 0.0659], ["N", 0.5, 0.5, 0.0659], ["N", 0.6667, 0.8333, 0.0659], ["N", 0.5, 0.0, 0.0659], ["N", 0.6667, 0.3333, 0.0659], ["N", 0.8333, 0.6667, 0.0659], ["N", 0.8333, 0.1667, 0.0659], ["Ga", 0.0, 0.5, 0.1057], ["Ga", 0.1667, 0.8333, 0.1057], ["Ga", 0.0, 0.0, 0.1057], ["Ga", 0.1667, 0.3333, 0.1057], ["Ga", 0.3333, 0.6667, 0.1057], ["Ga", 0.3333, 0.1667, 0.1057], ["Ga", 0.5, 0.5, 0.1057], ["Ga", 0.6667, 0.8333, 0.1057], ["Ga", 0.5, 0.0, 0.1057], ["Ga", 0.6667, 0.3333, 0.1057], ["Ga", 0.8333, 0.6667, 0.1057], ["Ga", 0.8333, 0.1667, 0.1057], ["N", 0.1667, 0.6667, 0.1188], ["N", 0.3333, 1.0, 0.1188], ["N", 0.1667, 0.1667, 0.1188], ["N", 0.3333, 0.5, 0.1188], ["N", 0.5, 0.8333, 0.1188], ["N", 0.5, 0.3333, 0.1188], ["N", 0.6667, 0.6667, 0.1188], ["N", 0.8333, 1.0, 0.1188], ["N", 0.6667, 0.1667, 0.1188], ["N", 0.8333, 0.5, 0.1188], ["N", 0.0, 0.8333, 0.1188], ["N", 1.0, 0.3333, 0.1188], ["Ga", 0.1667, 0.6667, 0.1586], ["Ga", 0.3333, 1.0, 0.1586], ["Ga", 0.1667, 0.1667, 0.1586], ["Ga", 0.3333, 0.5, 0.1586], ["Ga", 0.5, 0.8333, 0.1586], ["Ga", 0.5, 0.3333, 0.1586], ["Ga", 0.6667, 0.6667, 0.1586], ["Ga", 0.8333, 1.0, 0.1586], ["Ga", 0.6667, 0.1667, 0.1586], ["Ga", 0.8333, 0.5, 0.1586], ["Ga", 0.0, 0.8333, 0.1586], ["Ga", 1.0, 0.3333, 0.1586], ["N", 0.0, 0.5, 0.1716], ["N", 0.1667, 0.8333, 0.1716], ["N", 0.0, 0.0, 0.1716], ["N", 0.1667, 0.3333, 0.1716], ["N", 0.3333, 0.6667, 0.1716], ["N", 0.3333, 0.1667, 0.1716], ["N", 0.5, 0.5, 0.1716], ["N", 0.6667, 0.8333, 0.1716], ["N", 0.5, 0.0, 0.1716], ["N", 0.6667, 0.3333, 0.1716], ["N", 0.8333, 0.6667, 0.1716], ["N", 0.8333, 0.1667, 0.1716], ["Ga", 0.0, 0.5, 0.2115], ["Ga", 0.1667, 0.8333, 0.2115], ["Ga", 0.0, 0.0, 0.2115], ["Ga", 0.1667, 0.3333, 0.2115], ["Ga", 0.3333, 0.6667, 0.2115], ["Ga", 0.3333, 0.1667, 0.2115], ["Ga", 0.5, 0.5, 0.2115], ["Ga", 0.6667, 0.8333, 0.2115], ["Ga", 0.5, 0.0, 0.2115], ["Ga", 0.6667, 0.3333, 0.2115], ["Ga", 0.8333, 0.6667, 0.2115], ["Ga", 0.8333, 0.1667, 0.2115], ["N", 0.1667, 0.6667, 0.2245], ["N", 0.3333, 1.0, 0.2245], ["N", 0.1667, 0.1667, 0.2245], ["N", 0.3333, 0.5, 0.2245], ["N", 0.5, 0.8333, 0.2245], ["N", 0.5, 0.3333, 0.2245], ["N", 0.6667, 0.6667, 0.2245], ["N", 0.8333, 1.0, 0.2245], ["N", 0.6667, 0.1667, 0.2245], ["N", 0.8333, 0.5, 0.2245], ["N", 0.0, 0.8333, 0.2245], ["N", 1.0, 0.3333, 0.2245], ["H", 0.3333, 1.0, 0.2453], ["H", 0.1667, 0.1667, 0.2453], ["H", 0.3333, 0.5, 0.2453], ["H", 0.5, 0.8333, 0.2453], ["H", 0.6667, 0.6667, 0.2453], ["H", 0.6667, 0.1667, 0.2453], ["H", 0.8333, 0.5, 0.2453], ["H", 0.0, 0.8333, 0.2453], ["H", 1.0, 0.3333, 0.2453], ["N", 0.2958, 0.5341, 0.8534], ["N", 0.2353, 0.1232, 0.8522], ["Er", 0.5636, 0.3818, 0.6234], ["O", 0.1994, 0.7785, 0.8517], ["Er", 0.7573, 0.572, 0.6968], ["N", 0.0003, 0.3631, 0.7175], ["O", 0.2922, 0.168, 0.9647], ["O", 0.4731, 0.528, 0.6105], ["O", 0.4949, 0.0971, 0.6646], ["O", 0.5117, 0.5085, 0.9616], ["Er", 0.4202, 0.2375, 0.6889], ["Er", 0.0103, 0.1825, 0.7489], ["O", 0.866, 0.7627, 0.6663], ["N", 0.4644, 0.9794, 0.7795], ["Er", 0.416, 0.1906, 0.8222], ["Er", 0.2711, 0.0295, 0.7633], ["O", 0.1729, 0.364, 0.7706], ["Er", 0.1236, 0.2681, 0.6863], ["N", 0.3538, 0.1837, 0.611], ["Er", 0.2929, 0.0278, 0.8867], ["Er", 0.1859, 0.5524, 0.7543], ["O", 0.4897, 0.5329, 0.9062], ["Ba", 0.533, 0.6456, 0.8166], ["O", 0.9536, 0.4246, 0.8494], ["O", 0.8369, 0.1686, 0.6623], ["O", 0.3082, 0.0335, 0.7159], ["Er", 0.9088, 0.3304, 0.6287], ["O", 0.8985, 0.4809, 0.6666], ["N", 0.7808, 0.6182, 0.6115], ["Er", 0.018, 0.3385, 0.9311], ["O", 0.6819, 0.8503, 0.6088], ["Ba", 0.1108, 0.3239, 0.8214], ["Er", 0.9032, 0.9666, 0.8018], ["O", 0.0696, 0.0335, 0.7699], ["Ba", 0.4602, 0.4533, 0.7542], ["Er", 0.3048, 0.7935, 0.8076], ["N", 0.9761, 0.6978, 0.7194], ["Er", 0.326, 0.9925, 0.6338], ["Er", 0.6665, 0.6884, 0.9354], ["O", 0.6408, 0.342, 0.7097], ["Er", 0.7041, 0.0298, 0.9382], ["O", 0.1293, 0.8623, 0.6095], ["Er", 0.2749, 0.5347, 0.6249], ["Er", 0.4156, 0.9126, 0.6937], ["O", 0.6005, 0.2601, 0.9625], ["Er", 0.6662, 0.6974, 0.6379], ["O", 0.1063, 0.6532, 0.7814], ["O", 0.4964, 0.4062, 0.8373], ["O", 0.8185, 0.138, 0.6066], ["Ba", 0.7703, 0.4977, 0.8265], ["Er", 0.424, 0.5995, 0.692], ["O", 0.6263, 0.1975, 0.8346], ["N", 0.8986, 0.769, 0.8125], ["Er", 0.5174, 0.8592, 0.7526], ["Er", 0.3473, 0.3824, 0.8733], ["Ba", 0.3356, 0.7049, 0.947], ["O", 0.5012, 0.8479, 0.8311], ["O", 0.7438, 0.4985, 0.7751], ["Er", 0.6447, 0.033, 0.8093], ["N", 0.1981, 0.4252, 0.9604], ["O", 0.2158, 0.4921, 0.6666], ["O", 0.0153, 0.0736, 0.7109], ["Er", 0.9779, 0.0507, 0.8864], ["O", 0.0537, 0.5442, 0.6104], ["O", 0.6159, 0.6389, 0.7158], ["Er", 0.0899, 0.8843, 0.8383], ["N", 0.7167, 0.919, 0.7773], ["Er", 0.7846, 0.2596, 0.6956], ["O", 0.7591, 0.9031, 0.9086], ["Er", 0.9715, 0.6784, 0.635], ["O", 0.2387, 0.9561, 0.8063], ["N", 0.1338, 0.2657, 0.9026], ["O", 0.192, 0.8131, 0.6684], ["Er", 0.1359, 0.5768, 0.8707], ["Ba", 0.5128, 0.8067, 0.8794], ["Er", 0.7999, 0.2198, 0.8629], ["O", 0.3841, 0.6683, 0.7789], ["O", 0.6165, 0.0322, 0.7168], ["Ba", 0.7572, 0.9042, 0.703], ["O", 0.4111, 0.2105, 0.9116], ["Ba", 0.6596, 0.2493, 0.758], ["O", 0.47, 0.9612, 0.6085], ["Er", 0.0897, 0.9198, 0.6942], ["O", 0.199, 0.8455, 0.9604], ["N", 0.8774, 0.1774, 0.9609], ["Er", 0.9344, 0.6851, 0.7674], ["Er", 0.3279, 0.3456, 0.9387], ["O", 0.5682, 0.4691, 0.6632], ["O", 0.4166, 0.2321, 0.7776], ["N", 0.8711, 0.079, 0.845], ["Er", 0.142, 0.1321, 0.6229], ["O", 0.782, 0.2169, 0.9067], ["N", 0.545, 0.7966, 0.6644], ["Er", 0.0369, 0.7484, 0.9297], ["O", 0.3947, 0.9245, 0.9094], ["O", 0.5103, 0.9716, 0.9644], ["Ba", 0.6892, 0.3882, 0.9221], ["O", 0.6399, 0.8232, 0.9622], ["Er", 0.646, 0.9933, 0.6345], ["Er", 0.0885, 0.5923, 0.6948], ["O", 0.3272, 0.3624, 0.7073], ["N", 0.3255, 0.6996, 0.7183], ["O", 0.7139, 0.3226, 0.6089], ["N", 0.2007, 0.125, 0.6647], ["O", 0.0737, 0.5764, 0.9155], ["N", 0.8414, 0.6626, 0.9531], ["Er", 0.4011, 0.0691, 0.9472], ["N", 0.1329, 0.3246, 0.613], ["O", 0.0665, 0.8999, 0.8955], ["N", 0.8061, 0.0814, 0.7739]]}, "structure_after_r2scan": {"lattice_angstrom": [[9.567, 5.524, 0.0], [-9.567, 5.524, 0.0], [0.0, 0.0, 49.125]], "sites_fractional": [["Ga", 0.0067, 0.5123, 0.5721], ["Ga", 0.1623, 0.8399, 0.5734], ["Ga", 0.9972, 0.9962, 0.5631], ["Ga", 0.1578, 0.3324, 0.5744], ["Ga", 0.3331, 0.6735, 0.5727], ["Ga", 0.3438, 0.1724, 0.5741], ["Ga", 0.4963, 0.5067, 0.572], ["Ga", 0.6679, 0.8344, 0.5712], ["Ga", 0.4964, 0.9971, 0.5718], ["Ga", 0.683, 0.3312, 0.5716], ["Ga", 0.8193, 0.6545, 0.5742], ["Ga", 0.8305, 0.1616, 0.5696], ["N", 0.1687, 0.6782, 0.5584], ["N", 0.3316, 0.0021, 0.559], ["N", 0.1676, 0.167, 0.56], ["N", 0.326, 0.4968, 0.559], ["N", 0.5023, 0.8356, 0.558], ["N", 0.5107, 0.341, 0.5606], ["N", 0.6629, 0.6671, 0.558], ["N", 0.8328, 0.9984, 0.5562], ["N", 0.6631, 0.1598, 0.5574], ["N", 0.838, 0.5016, 0.5577], ["N", 0.9913, 0.8258, 0.5586], ["N", 0.9966, 0.3365, 0.5589], ["Ga", 0.1674, 0.668, 0.5188], ["Ga", 0.333, 1.0, 0.5192], ["Ga", 0.1697, 0.1699, 0.5185], ["Ga", 0.3326, 0.5003, 0.5192], ["Ga", 0.4996, 0.833, 0.5185], ["Ga", 0.5026, 0.3354, 0.5197], ["Ga", 0.6665, 0.6666, 0.5187], ["Ga", 0.831, 0.9995, 0.5168], ["Ga", 0.6653, 0.1658, 0.5182], ["Ga", 0.8342, 0.5003, 0.5187], ["Ga", 0.9987, 0.8289, 0.5182], ["Ga", 0.0002, 0.335, 0.5191], ["N", 0.0, 0.5, 0.5053], ["N", 0.1667, 0.8333, 0.5053], ["N", 0.0, 0.0, 0.5053], ["N", 0.1667, 0.3333, 0.5053], ["N", 0.3333, 0.6667, 0.5053], ["N", 0.3333, 0.1667, 0.5053], ["N", 0.5, 0.5, 0.5053], ["N", 0.6667, 0.8333, 0.5053], ["N", 0.5, 0.0, 0.5053], ["N", 0.6667, 0.3333, 0.5053], ["N", 0.8333, 0.6667, 0.5053], ["N", 0.8333, 0.1667, 0.5053], ["Ga", 0.0, 0.5, 0.4654], ["Ga", 0.1667, 0.8333, 0.4654], ["Ga", 0.0, 0.0, 0.4654], ["Ga", 0.1667, 0.3333, 0.4654], ["Ga", 0.3333, 0.6667, 0.4654], ["Ga", 0.3333, 0.1667, 0.4654], ["Ga", 0.5, 0.5, 0.4654], ["Ga", 0.6667, 0.8333, 0.4654], ["Ga", 0.5, 0.0, 0.4654], ["Ga", 0.6667, 0.3333, 0.4654], ["Ga", 0.8333, 0.6667, 0.4654], ["Ga", 0.8333, 0.1667, 0.4654], ["N", 0.1667, 0.6667, 0.4524], ["N", 0.3333, 1.0, 0.4524], ["N", 0.1667, 0.1667, 0.4524], ["N", 0.3333, 0.5, 0.4524], ["N", 0.5, 0.8333, 0.4524], ["N", 0.5, 0.3333, 0.4524], ["N", 0.6667, 0.6667, 0.4524], ["N", 0.8333, 1.0, 0.4524], ["N", 0.6667, 0.1667, 0.4524], ["N", 0.8333, 0.5, 0.4524], ["N", 0.0, 0.8333, 0.4524], ["N", 1.0, 0.3333, 0.4524], ["Ga", 0.1667, 0.6667, 0.4125], ["Ga", 0.3333, 1.0, 0.4125], ["Ga", 0.1667, 0.1667, 0.4125], ["Ga", 0.3333, 0.5, 0.4125], ["Ga", 0.5, 0.8333, 0.4125], ["Ga", 0.5, 0.3333, 0.4125], ["Ga", 0.6667, 0.6667, 0.4125], ["Ga", 0.8333, 1.0, 0.4125], ["Ga", 0.6667, 0.1667, 0.4125], ["Ga", 0.8333, 0.5, 0.4125], ["Ga", 0.0, 0.8333, 0.4125], ["Ga", 1.0, 0.3333, 0.4125], ["N", 0.0, 0.5, 0.3995], ["N", 0.1667, 0.8333, 0.3995], ["N", 0.0, 0.0, 0.3995], ["N", 0.1667, 0.3333, 0.3995], ["N", 0.3333, 0.6667, 0.3995], ["N", 0.3333, 0.1667, 0.3995], ["N", 0.5, 0.5, 0.3995], ["N", 0.6667, 0.8333, 0.3995], ["N", 0.5, 0.0, 0.3995], ["N", 0.6667, 0.3333, 0.3995], ["N", 0.8333, 0.6667, 0.3995], ["N", 0.8333, 0.1667, 0.3995], ["Ga", 0.0, 0.5, 0.3597], ["Ga", 0.1667, 0.8333, 0.3597], ["Ga", 0.0, 0.0, 0.3597], ["Ga", 0.1667, 0.3333, 0.3597], ["Ga", 0.3333, 0.6667, 0.3597], ["Ga", 0.3333, 0.1667, 0.3597], ["Ga", 0.5, 0.5, 0.3597], ["Ga", 0.6667, 0.8333, 0.3597], ["Ga", 0.5, 0.0, 0.3597], ["Ga", 0.6667, 0.3333, 0.3597], ["Ga", 0.8333, 0.6667, 0.3597], ["Ga", 0.8333, 0.1667, 0.3597], ["N", 0.1667, 0.6667, 0.3466], ["N", 0.3333, 1.0, 0.3466], ["N", 0.1667, 0.1667, 0.3466], ["N", 0.3333, 0.5, 0.3466], ["N", 0.5, 0.8333, 0.3466], ["N", 0.5, 0.3333, 0.3466], ["N", 0.6667, 0.6667, 0.3466], ["N", 0.8333, 1.0, 0.3466], ["N", 0.6667, 0.1667, 0.3466], ["N", 0.8333, 0.5, 0.3466], ["N", 0.0, 0.8333, 0.3466], ["N", 1.0, 0.3333, 0.3466], ["H", 0.3333, 1.0, 0.3259], ["H", 0.1667, 0.1667, 0.3259], ["H", 0.3333, 0.5, 0.3259], ["H", 0.5, 0.8333, 0.3259], ["H", 0.6667, 0.6667, 0.3259], ["H", 0.6667, 0.1667, 0.3259], ["H", 0.8333, 0.5, 0.3259], ["H", 0.0, 0.8333, 0.3259], ["H", 1.0, 0.3333, 0.3259], ["Ga", 0.9985, 0.4935, 0.9994], ["Ga", 0.1732, 0.8372, 0.9977], ["Ga", 0.0009, 0.0024, 0.0043], ["Ga", 0.1703, 0.3446, 0.9953], ["Ga", 0.3354, 0.6617, 0.011], ["Ga", 0.3311, 0.1694, 0.0012], ["Ga", 0.5094, 0.5007, 0.0], ["Ga", 0.6681, 0.8267, 0.0003], ["Ga", 0.5098, 0.9972, 0.9998], ["Ga", 0.659, 0.3183, 0.9979], ["Ga", 0.8396, 0.6635, 0.9912], ["Ga", 0.8442, 0.166, 0.9978], ["N", 0.1671, 0.6667, 0.0123], ["N", 0.3398, 0.0013, 0.0119], ["N", 0.1647, 0.1726, 0.0129], ["N", 0.3402, 0.4971, 0.0143], ["N", 0.5033, 0.8304, 0.0145], ["N", 0.5015, 0.331, 0.0134], ["N", 0.6783, 0.666, 0.012], ["N", 0.8316, 0.9942, 0.0138], ["N", 0.6744, 0.1622, 0.0129], ["N", 0.8299, 0.4957, 0.0097], ["N", 0.0035, 0.8322, 0.0102], ["N", 0.0053, 0.3347, 0.0131], ["Ga", 0.1631, 0.6665, 0.0535], ["Ga", 0.3346, 0.0004, 0.0522], ["Ga", 0.1669, 0.1689, 0.0528], ["Ga", 0.3339, 0.4951, 0.0538], ["Ga", 0.5036, 0.8364, 0.0542], ["Ga", 0.5011, 0.3334, 0.0527], ["Ga", 0.6692, 0.6664, 0.0517], ["Ga", 0.8323, 0.0001, 0.0532], ["Ga", 0.6688, 0.1672, 0.0522], ["Ga", 0.8315, 0.4995, 0.051], ["Ga", 0.9988, 0.831, 0.0518], ["Ga", 0.0006, 0.333, 0.0523], ["N", 0.0, 0.5, 0.0659], ["N", 0.1667, 0.8333, 0.0659], ["N", 0.0, 0.0, 0.0659], ["N", 0.1667, 0.3333, 0.0659], ["N", 0.3333, 0.6667, 0.0659], ["N", 0.3333, 0.1667, 0.0659], ["N", 0.5, 0.5, 0.0659], ["N", 0.6667, 0.8333, 0.0659], ["N", 0.5, 0.0, 0.0659], ["N", 0.6667, 0.3333, 0.0659], ["N", 0.8333, 0.6667, 0.0659], ["N", 0.8333, 0.1667, 0.0659], ["Ga", 0.0, 0.5, 0.1057], ["Ga", 0.1667, 0.8333, 0.1057], ["Ga", 0.0, 0.0, 0.1057], ["Ga", 0.1667, 0.3333, 0.1057], ["Ga", 0.3333, 0.6667, 0.1057], ["Ga", 0.3333, 0.1667, 0.1057], ["Ga", 0.5, 0.5, 0.1057], ["Ga", 0.6667, 0.8333, 0.1057], ["Ga", 0.5, 0.0, 0.1057], ["Ga", 0.6667, 0.3333, 0.1057], ["Ga", 0.8333, 0.6667, 0.1057], ["Ga", 0.8333, 0.1667, 0.1057], ["N", 0.1667, 0.6667, 0.1188], ["N", 0.3333, 1.0, 0.1188], ["N", 0.1667, 0.1667, 0.1188], ["N", 0.3333, 0.5, 0.1188], ["N", 0.5, 0.8333, 0.1188], ["N", 0.5, 0.3333, 0.1188], ["N", 0.6667, 0.6667, 0.1188], ["N", 0.8333, 1.0, 0.1188], ["N", 0.6667, 0.1667, 0.1188], ["N", 0.8333, 0.5, 0.1188], ["N", 0.0, 0.8333, 0.1188], ["N", 1.0, 0.3333, 0.1188], ["Ga", 0.1667, 0.6667, 0.1586], ["Ga", 0.3333, 1.0, 0.1586], ["Ga", 0.1667, 0.1667, 0.1586], ["Ga", 0.3333, 0.5, 0.1586], ["Ga", 0.5, 0.8333, 0.1586], ["Ga", 0.5, 0.3333, 0.1586], ["Ga", 0.6667, 0.6667, 0.1586], ["Ga", 0.8333, 1.0, 0.1586], ["Ga", 0.6667, 0.1667, 0.1586], ["Ga", 0.8333, 0.5, 0.1586], ["Ga", 0.0, 0.8333, 0.1586], ["Ga", 1.0, 0.3333, 0.1586], ["N", 0.0, 0.5, 0.1716], ["N", 0.1667, 0.8333, 0.1716], ["N", 0.0, 0.0, 0.1716], ["N", 0.1667, 0.3333, 0.1716], ["N", 0.3333, 0.6667, 0.1716], ["N", 0.3333, 0.1667, 0.1716], ["N", 0.5, 0.5, 0.1716], ["N", 0.6667, 0.8333, 0.1716], ["N", 0.5, 0.0, 0.1716], ["N", 0.6667, 0.3333, 0.1716], ["N", 0.8333, 0.6667, 0.1716], ["N", 0.8333, 0.1667, 0.1716], ["Ga", 0.0, 0.5, 0.2115], ["Ga", 0.1667, 0.8333, 0.2115], ["Ga", 0.0, 0.0, 0.2115], ["Ga", 0.1667, 0.3333, 0.2115], ["Ga", 0.3333, 0.6667, 0.2115], ["Ga", 0.3333, 0.1667, 0.2115], ["Ga", 0.5, 0.5, 0.2115], ["Ga", 0.6667, 0.8333, 0.2115], ["Ga", 0.5, 0.0, 0.2115], ["Ga", 0.6667, 0.3333, 0.2115], ["Ga", 0.8333, 0.6667, 0.2115], ["Ga", 0.8333, 0.1667, 0.2115], ["N", 0.1667, 0.6667, 0.2245], ["N", 0.3333, 1.0, 0.2245], ["N", 0.1667, 0.1667, 0.2245], ["N", 0.3333, 0.5, 0.2245], ["N", 0.5, 0.8333, 0.2245], ["N", 0.5, 0.3333, 0.2245], ["N", 0.6667, 0.6667, 0.2245], ["N", 0.8333, 1.0, 0.2245], ["N", 0.6667, 0.1667, 0.2245], ["N", 0.8333, 0.5, 0.2245], ["N", 0.0, 0.8333, 0.2245], ["N", 1.0, 0.3333, 0.2245], ["H", 0.3333, 1.0, 0.2453], ["H", 0.1667, 0.1667, 0.2453], ["H", 0.3333, 0.5, 0.2453], ["H", 0.5, 0.8333, 0.2453], ["H", 0.6667, 0.6667, 0.2453], ["H", 0.6667, 0.1667, 0.2453], ["H", 0.8333, 0.5, 0.2453], ["H", 0.0, 0.8333, 0.2453], ["H", 1.0, 0.3333, 0.2453], ["N", 0.3129, 0.5333, 0.8598], ["N", 0.2699, 0.1448, 0.8521], ["Er", 0.575, 0.3843, 0.6231], ["O", 0.1955, 0.7461, 0.8458], ["Er", 0.7808, 0.6008, 0.6956], ["N", 0.0234, 0.3859, 0.717], ["O", 0.3004, 0.1623, 0.9647], ["O", 0.4823, 0.5221, 0.6108], ["O", 0.491, 0.1116, 0.6667], ["O", 0.5191, 0.5056, 0.9631], ["Er", 0.4484, 0.2693, 0.6877], ["Er", 0.0049, 0.1664, 0.7529], ["O", 0.8639, 0.7629, 0.6636], ["N", 0.4764, 0.9747, 0.777], ["Er", 0.4463, 0.1976, 0.8242], ["Er", 0.2876, 0.0502, 0.7667], ["O", 0.1323, 0.3525, 0.7754], ["Er", 0.157, 0.2992, 0.6918], ["N", 0.3593, 0.1872, 0.6123], ["Er", 0.2512, 0.0749, 0.8928], ["Er", 0.1924, 0.5413, 0.7535], ["O", 0.5099, 0.5155, 0.9089], ["Ba", 0.5424, 0.6548, 0.8156], ["O", 0.9623, 0.3986, 0.8484], ["O", 0.8272, 0.1807, 0.6616], ["O", 0.3249, 0.0539, 0.7195], ["Er", 0.9181, 0.3251, 0.6266], ["O", 0.92, 0.5089, 0.6692], ["N", 0.783, 0.6141, 0.6111], ["Er", 0.0239, 0.2887, 0.9311], ["O", 0.6861, 0.8496, 0.6082], ["Ba", 0.1367, 0.2936, 0.8241], ["Er", 0.9051, 0.9504, 0.8042], ["O", 0.0892, 0.0564, 0.7759], ["Ba", 0.5268, 0.4821, 0.7526], ["Er", 0.3096, 0.7921, 0.8029], ["N", 0.9934, 0.7254, 0.7189], ["Er", 0.3346, 0.9979, 0.6352], ["Er", 0.6687, 0.6798, 0.9361], ["O", 0.6624, 0.3655, 0.7101], ["Er", 0.704, 0.0085, 0.9392], ["O", 0.1373, 0.862, 0.6109], ["Er", 0.2962, 0.53, 0.6254], ["Er", 0.4257, 0.9429, 0.6978], ["O", 0.6072, 0.2548, 0.9626], ["Er", 0.6714, 0.6984, 0.637], ["O", 0.1214, 0.6583, 0.7768], ["O", 0.5357, 0.419, 0.8388], ["O", 0.8256, 0.1343, 0.6061], ["Ba", 0.8044, 0.5056, 0.8235], ["Er", 0.4416, 0.6258, 0.6921], ["O", 0.6364, 0.1806, 0.8348], ["N", 0.9348, 0.7733, 0.8126], ["Er", 0.5339, 0.852, 0.7515], ["Er", 0.3998, 0.4027, 0.8726], ["Ba", 0.3141, 0.6771, 0.9448], ["O", 0.4944, 0.8445, 0.8293], ["O", 0.7701, 0.506, 0.7725], ["Er", 0.6428, 0.0206, 0.8069], ["N", 0.2014, 0.4116, 0.9592], ["O", 0.2462, 0.5026, 0.6676], ["O", 0.0421, 0.093, 0.7148], ["Er", 0.9297, 0.0079, 0.8874], ["O", 0.0328, 0.5392, 0.6102], ["O", 0.6415, 0.6685, 0.7142], ["Er", 0.1185, 0.8871, 0.8396], ["N", 0.703, 0.8777, 0.7835], ["Er", 0.8255, 0.3145, 0.6929], ["O", 0.7344, 0.8733, 0.9097], ["Er", 0.9719, 0.6776, 0.6343], ["O", 0.2693, 0.9687, 0.8079], ["N", 0.1332, 0.1953, 0.9078], ["O", 0.2126, 0.84, 0.6719], ["Er", 0.1341, 0.561, 0.8685], ["Ba", 0.4585, 0.8245, 0.8768], ["Er", 0.8073, 0.2015, 0.8608], ["O", 0.3887, 0.6596, 0.7773], ["O", 0.6213, 0.0277, 0.7189], ["Ba", 0.7803, 0.9381, 0.6974], ["O", 0.438, 0.2282, 0.9141], ["Ba", 0.6666, 0.2369, 0.7548], ["O", 0.4805, 0.9759, 0.6096], ["Er", 0.1213, 0.9552, 0.6973], ["O", 0.1988, 0.8412, 0.9602], ["N", 0.8813, 0.1497, 0.9617], ["Er", 0.9566, 0.694, 0.7655], ["Er", 0.349, 0.3417, 0.939], ["O", 0.5827, 0.4669, 0.6629], ["O", 0.441, 0.2451, 0.7806], ["N", 0.8768, 0.0603, 0.8448], ["Er", 0.1563, 0.1458, 0.6259], ["O", 0.8131, 0.1745, 0.9046], ["N", 0.5659, 0.8029, 0.6625], ["Er", 0.0576, 0.76, 0.9258], ["O", 0.3228, 0.9261, 0.909], ["O", 0.51, 0.9634, 0.9624], ["Ba", 0.7124, 0.3897, 0.9236], ["O", 0.6447, 0.815, 0.9632], ["Er", 0.652, 0.9928, 0.6332], ["Er", 0.1167, 0.6354, 0.6963], ["O", 0.3603, 0.3918, 0.7097], ["N", 0.3385, 0.7173, 0.7179], ["O", 0.7181, 0.3184, 0.6087], ["N", 0.2165, 0.1495, 0.6674], ["O", 0.0887, 0.5907, 0.9114], ["N", 0.8558, 0.6669, 0.9515], ["Er", 0.4021, 0.0629, 0.9458], ["N", 0.1361, 0.3261, 0.6133], ["O", 0.0367, 0.8806, 0.8892], ["N", 0.7941, 0.0271, 0.7725]]}, "definitions": "The barrier for holes is the channel's valence edge less the insulator's, and that for electrons is the insulator's conduction edge less the channel's. By our own rule, the glass's valence edge passes over one filled level for every 20 anions, which in oxides usually puts it 0.2 to 0.7 eV under the highest, and with nitrogen can put it further. Its conduction edge passes over up to as many empty levels that are spread over fewer than ten atoms.", "run_times": ["r²SCAN and HSE06 on the channel's crystal in our DFT code (4 atoms): 11 s on 16 vCPUs (Intel Xeon).", "melt, quench and vibrations of the glass with PET-MAD, 6 runs (100 atoms): 1,430 to 2,429 s each on 4 vCPUs (AMD EPYC).", "r²SCAN relaxation of the glass in our DFT code, 6 runs (100 atoms): 231 to 863 s each on 16 vCPUs (Intel Xeon).", "levels of the glass in our DFT code, once with HSE06 and twice with dielectric-dependent PBE0, 6 runs (100 atoms): 412 to 909 s each on 16 vCPUs (Intel Xeon).", "melt and quench of the insulator on the channel with PET-MAD, 10 runs (278 atoms): 721 to 1,579 s each on 16 vCPUs (AMD EPYC, Intel Xeon).", "r²SCAN relaxation of the stack in our DFT code, 10 runs (368 atoms): 763 to 2,109 s each on 16 vCPUs (Intel Xeon)."]}